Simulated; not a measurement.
{"formula": "Cm4Po3S4", "space_group": "C2/m", "property": "relaxed structure and formation energy", "method": {"name": "r²SCAN+rVV10", "program": "dft", "known_error": "On compounds of Pa to Cm in our tests, with or without rVV10, it missed over 50 measured formation enthalpies by 0.07 to 0.08 eV per atom and 147 volumes by 2.2% on average."}, "notes": ["DFT took every step of the relaxation. No distortion of lower symmetry was looked for, except any that an order of spins or orbitals brings, so the crystal may be unstable against one.", "The values with spin–orbit coupling rest on a further run, with no atom moved and the spins started along c. All the others leave it out. With Pa to Cm we haven't tested the coupling's effect on the formation energy against measurement, and it can differ much between functionals and between programs.", "The hull is built from a list of measured and predicted phases of these elements, in the same method. Most of those were relaxed by a learned potential and then loosely by DFT, which in a few left the potential's cell as it was.", "In our tests the cohesive energies of Th to Cm missed by up to 1 eV per atom.", "Without spin–orbit coupling, which lowers free atoms of Tl, Pb, Bi and Po, the cohesive energy is too high.", "The density takes Po's mass number as 209.", "The density takes Cm's mass number as 247.", "A label such as Po1 counts that element's sites, in the structure's order.", "Our list of phases has no other structure of this formula, so none was compared.", "Nearly all the compounds of Cm and Po from which the hull is built are copies of like elements' compounds, so a missing competing phase is likelier than usual.", "Its two gaps alone don't show whether spin–orbit coupling has inverted the bands.", "Without spin–orbit coupling, the gap in r²SCAN+rVV10 of a compound of Pb, Bi or Po can be far wider than the real one, as it is in PbTe and Bi₂Te₃.", "With spin–orbit coupling a gap in r²SCAN+rVV10 is usually too narrow, unless the bands are inverted, so it needn't be nearer the real one than the gap without.", "r²SCAN+rVV10 can choose the wrong magnetic order, or give one to a crystal that really has none."], "structure": {"cell": {"a": 6.842, "b": 14.326, "c": 6.819, "beta": 101.48}, "sites": [["Cm", "8j", 0.2375, 0.3391, 0.7437], ["Po", "2a", 0, 0, 0], ["Po", "4i", 0.3587, 0, 0.6431], ["S", "4g", 0, 0.2768, 0], ["S", "4h", 0, 0.2149, 0.5]], "relaxed_in": "r²SCAN+rVV10", "before_relaxation": {"source": "a guess, made by putting other elements into another crystal's structure, with its cell estimated from like compounds, by learned potentials and a fit to DFT's volumes", "space_group": "C2/m", "cell": {"a": 6.861, "b": 14.472, "c": 6.853, "beta": 100.14}, "sites": [["Cm", "8j", 0.2413, 0.3393, 0.7452], ["Po", "2a", 0, 0, 0], ["Po", "4i", 0.3693, 0, 0.6315], ["S", "4g", 0, 0.2808, 0], ["S", "4h", 0, 0.2137, 0.5]]}}, "values": {"formation_energy_eV_per_atom": -1.777, "energy_above_hull_meV_per_atom": 3, "cohesive_energy_eV_per_atom": 5.07, "band_gap_eV": 1.4, "gap_is_direct": true, "least_direct_gap_eV": 1.4, "density_g_per_cm3": 8.84, "volume_Å3_per_atom": 29.77, "magnetic_order": "antiferromagnetic", "kind_of_order_is_decided_in_this_method": true, "net_moment_μB_per_formula_unit": 0.0, "formation_energy_with_spin_orbit_eV_per_atom": -1.713, "band_gap_with_spin_orbit_eV": 1.12, "dimensions_of_bonding": 3, "is_polar": false, "nearest_neighbours_Å": {"Cm–S": 2.74, "Po–Po": 3.01, "Cm–Po": 3.22}, "neighbours": {"Cm": "4 S (1 at 2.74, 1 at 2.76 and 2 at 2.79 Å) and 3 Po (1 at 3.22, 1 at 3.43 and 1 at 3.47 Å) [CmS₄, all to one side, with angles of 78, 80, 103 and 145°]", "Po1": "4 Cm at 3.22 Å [square]", "Po2": "1 Po at 3.01 Å and 4 Cm (2 at 3.43 and 2 at 3.47 Å)", "S1": "4 Cm (2 at 2.76 and 2 at 2.79 Å)", "S2": "4 Cm (2 at 2.74 and 2 at 2.79 Å)"}, "lowest_mixture_of_other_formulas": [{"formula": "Cm2S3", "space_group": "Pnma", "share_of_atoms": 0.455, "formation_energy_eV_per_atom": -2.291, "structure_is_by_analogy": true}, {"formula": "Cm2Po5", "space_group": "Cmcm", "share_of_atoms": 0.318, "formation_energy_eV_per_atom": -0.932, "structure_is_by_analogy": true}, {"formula": "Cm2PoS2", "space_group": "P-3m1", "share_of_atoms": 0.227, "formation_energy_eV_per_atom": -1.946, "structure_is_by_analogy": true}], "energy_above_that_mixture_meV_per_atom": 3}, "notes_on_the_results": {"notes": ["Through its 4 S, Cm shares edges with 4 Cm, and corners with 4 Cm (Cm–S–Cm 99 to 148°). That count leaves out Po.", "The formation energy is relative to antiferromagnetic distorted double hcp Cm, simple cubic Po and orthorhombic S₈.", "The relaxed crystal is itself among the listed phases, one built by analogy with a form of Dy₄Te₃S₄.", "Polonium and curium have no stable isotopes, so this crystal is radioactive.", "The band gap is direct, at the zone-boundary point k = (0, 0, 0.5). Here k is in the reciprocal axes of the conventional cell."]}, "run_times": {"relaxation_and_ground_state": ["r²SCAN+rVV10 single point, 5 runs (11 atoms, spin-polarised): from 56 s (40 k-points, light settings) to 1.7 min (32 k-points) on 4 vCPUs (Intel Xeon), summing to 5.8 min.", "r²SCAN+rVV10 single point, 16 runs (spin-polarised): from 18 s (11 atoms, 32 k-points, light settings) to 2.5 min (11 atoms, 135 k-points) on 16 vCPUs (Intel Xeon), summing to 12 min.", "r²SCAN+rVV10 relaxation (11 atoms, 32 k-points, spin-polarised, 10 steps): 3.3 min on 16 vCPUs (Intel Xeon).", "r²SCAN+rVV10 single point with band energies, 3 runs (11 atoms, spin-polarised): from 69 s (3×3×3 k-mesh, bands at 11 k-points) to 2.5 min (135 k-points, bands at 80 k-points) on 16 vCPUs (Intel Xeon), summing to 5.8 min.", "r²SCAN+rVV10+SOC single point with band energies, 2 runs (11 atoms, 3×3×3 k-mesh): 6.3 min (bands at 11 k-points) and 43 min (with a search for the band edges over many further k-points) on 16 vCPUs (Intel Xeon).", "Together these used 19 vCPU-hours."]}}